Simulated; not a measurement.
{"property": "cleavage", "host": "Cu3Ge", "host_structure": "D0a", "plane": "(0 0 1)", "series": ["The cleavage of D0a Cu3Ge", "The cleavage of D0a crystals on (0 0 1)"], "definition": "The work of separation is the energy to part the crystal at a cut, per unit area, and so is the sum of the two new faces' energies. The rigid one moves the two sides apart with no atom relaxed, and the traction is its slope with the opening. The cut is the one with the lowest relaxed work that was found in the plane's own cell, and the lowest work also counts any wider cell that was searched. Griffith's toughness is the stress intensity at which a sharp mode-I crack on this plane releases the lowest work, by anisotropic elasticity in plane strain. It is given as a range over the directions of the crack's front. It leaves out lattice trapping and plastic flow, so a ductile metal's real toughness is far higher. The z axis is the plane's normal, so a slab's upper face is (0 0 1).", "method": "r²SCAN in VASP 6.6.1 (a patched build), on 32 atoms that are 18.1 Å thick, in a cell of 4.16 × 5.24 Å, with about 12.5 Å of vacuum once they're apart. The learned potential PET-MAD ranked 15 cuts of the plane's own cell, and searched the lowest for other forms, in 146 relaxations from shakes and bursts of heat. It searched 3 doubled cells likewise, for reconstructions and stepped cuts, in 387 more. r²SCAN then relaxed the starts that are listed, and every value and structure here is DFT's. No atom was added or removed, and a reconstruction of a longer period would be missed. Proposed forms in which a layer peels off were left out, since in a metastable crystal they begin another phase. So were clean faces on which the search's heat or hard shakes had put an atom on another element's site, or sunk one metal below another, which takes diffusion. The slab's middle, with 8 of its atoms, was held as in the crystal. The rest was relaxed on 32 k-points, and the energy is on 64 k-points, with Methfessel–Paxton smearing of 0.2 eV and, where its faces differ, a dipole correction. A relaxation had that only if the slab has a gap and its two vacuum levels differ by over 1 eV. The closed cell has the same points in the plane, and its cut was opened by lengthening its third vector, with fewer points along that as it opens, which can move the curve's tail by up to 3% of the work. All values are from plane waves to 600 eV and the PAW datasets Cu_GW and Ge_d_GW. Stresses were corrected for the basis's Pulay stress. The clean cells were run without spin. PBEsol, RPBE and r²SCAN+rVV10 repeated the key energies, and the traction at r²SCAN's peak, as single points on its structures, strained to their own lattices, but for r²SCAN+rVV10, which is on r²SCAN's. The other functionals had the starting moments of r²SCAN's magnetic states, and tried no others. Bader's charges are from critic2. Neighbours are listed out to 3.12 Å, or to 1.22 times the nearest one's distance if that is more, and gaps are those on the k-mesh. There is no spin–orbit coupling, zero-point motion or temperature.", "known_errors": "The main method missed its check against published measurements, most of them taken from abstracts or at second hand: Griffith's toughness was off by 64% (1.3 MPa√m) at the median of 12 measured planes of metallic crystals, and too low in 9, as plastic flow adds to the real one, and the order was right in 60% of the pairs whose measurements differ by over 30%. The plane of lowest toughness was one that is seen to cleave most readily in 36 of 47 crystals. In a sample of planes, a finer k-mesh or a thicker slab moved the work by under 1%, but by 3% where a face reconstructs deeply. Single points in a second code, our DFT code, on the same structures gave most works within 2%, and all within about 4%. With dispersion a slab still attracts its images: twice the vacuum raised such functionals' works by up to 0.013 J/m², which is 3% of a layered crystal's. A harder search of the wider cells was then added wherever a wider form competes, except in metallic elements, but such a plane may have a still lower one. The traction is that of the cut of the lowest rigid work, and on the learned potential another cut's peak is over 10% lower in 4% of planes.", "rigid_work_of_separation_J_per_m2": {"r2SCAN": 2.14, "PBEsol": 2.37, "RPBE": 1.512, "r2SCAN+rVV10": 2.72}, "relaxed_work_of_separation_J_per_m2": {"r2SCAN": 2.06, "PBEsol": 2.29, "RPBE": 1.446, "r2SCAN+rVV10": 2.63}, "agreement_on_the_lowest_work": "The methods span 1.18 J/m², or 56% of their mean size.", "peak_traction_GPa": {"r2SCAN": 14.6, "PBEsol": 16.5, "RPBE": 11.9, "r2SCAN+rVV10": 16.1}, "agreement_on_the_traction": "The methods span 4.6 GPa, or 31% of their mean size.", "opening_at_the_peak_r2SCAN_ang": 0.52, "Griffith_toughness_r2SCAN_MPa_sqrt_m": [0.56, 0.56], "stiffness_along_the_normal_r2SCAN_GPa": 205, "cut": {"bonds_broken_in_the_cell": "4 Cu–Ge of 2.59 Å, 4 Cu–Cu of 2.61 Å, 4 Cu–Ge of 2.66 Å", "outermost_atoms": "1 Cu + 1 Ge on both faces", "gap_between_its_atomic_planes_ang": 1.49, "bonds_broken_per_nm2": 55.0, "rigid_work_per_broken_bond_r2SCAN_eV": 0.24}, "perfect_crystal_r2SCAN": {"space_group": "Pmmn (59)", "conventional_cell_to_which_the_indices_refer": {"a_ang": 5.236, "b_ang": 4.165, "c_ang": 4.527}, "atoms": [{"element": "Cu", "neighbours_ang": "4 Cu at 2.583, 2 Ge at 2.589, 4 Cu at 2.611, 2 Ge at 2.619", "bader_charge_e": 0.03}, {"element": "Ge", "neighbours_ang": "4 Cu at 2.562, 2 Cu at 2.574, 2 Cu at 2.589, 2 Cu at 2.619, 2 Cu at 2.662", "bader_charge_e": -0.07}, {"element": "Cu", "neighbours_ang": "2 Cu at 2.556, 2 Ge at 2.562, 1 Ge at 2.574, 2 Cu at 2.583, 2 Cu at 2.606, 1 Cu at 2.615, 1 Cu at 2.632, 1 Ge at 2.662", "bader_charge_e": 0.02}]}, "rigid_opening_r2SCAN": {"columns": ["opening_ang", "energy_J_per_m2", "traction_GPa"], "rows": ["0 | 0.0 | -0.33", "0.15 | 0.071 | 8.72", "0.3 | 0.242 | 13.0", "0.45 | 0.453 | 14.5", "0.52 | 0.555 | 14.6", "0.6 | 0.672 | 14.4", "0.8 | 0.95 | 13.1", "1.05 | 1.247 | 10.6", "1.4 | 1.553 | 7.36", "1.9 | 1.826 | 3.92", "2.6 | 1.992 | 1.91", "3.6 | 2.099 | 0.56", "apart | 2.14 | –"]}, "starts_on_the_coarser_mesh_r2SCAN": [{"start": "the rigid cut", "work_J_per_m2": 2.06, "ended": "as the one given"}, {"start": "the rigid cut", "cut": {"bonds_broken_in_the_cell": "4 Cu–Cu of 2.56 Å, 4 Cu–Ge of 2.57 Å, 4 Cu–Cu of 2.61 Å", "outermost_atoms": "2 Cu on both faces", "gap_between_its_atomic_planes_ang": 1.48}, "work_J_per_m2": 2.16}, {"start": "the rigid cut", "cut": {"bonds_broken_in_the_cell": "4 Cu–Ge of 2.56 Å, 4 Cu–Cu of 2.56 Å, 2 Cu–Ge of 2.57 Å, 4 Cu–Cu of 2.58 Å, 4 Cu–Ge of 2.59 Å, 4 Cu–Cu of 2.61 Å, 2 Cu–Ge of 2.66 Å", "outermost_atoms": "2 Cu on the upper face and 1 Cu + 1 Ge on the lower", "shape": "the sides interlock by 0.78 Å"}, "work_J_per_m2": 4.48}, {"start": "the potential's lowest", "cut": {"bonds_broken_in_the_cell": "4 Cu–Ge of 2.56 Å, 4 Cu–Cu of 2.56 Å, 2 Cu–Ge of 2.57 Å, 4 Cu–Cu of 2.58 Å, 4 Cu–Ge of 2.59 Å, 4 Cu–Cu of 2.61 Å, 2 Cu–Ge of 2.66 Å", "outermost_atoms": "2 Cu on the upper face and 1 Cu + 1 Ge on the lower", "shape": "the sides interlock by 0.78 Å"}, "work_J_per_m2": 2.71}, {"start": "a shake of the best", "work_J_per_m2": 2.06}], "relaxed_slab_r2SCAN": {"work_function_eV": 4.62, "outermost_atoms_of_either_face": [{"element": "Ge", "depth_ang": 0.0, "moved_outwards_ang": 0.01, "moved_sideways_ang": 0.0, "neighbours_ang": "4 Cu at 2.548, 2 Cu at 2.590, 2 Cu at 2.621", "bader_charge_e": -0.06}, {"element": "Cu", "depth_ang": 0.11, "moved_outwards_ang": -0.15, "moved_sideways_ang": 0.0, "neighbours_ang": "2 Cu at 2.511, 4 Cu at 2.546, 2 Ge at 2.621", "bader_charge_e": 0.07}, {"element": "Cu", "depth_ang": 0.71, "moved_outwards_ang": 0.02, "moved_sideways_ang": 0.02, "neighbours_ang": "2 Cu at 2.546, 2 Ge at 2.548, 1 Cu at 2.564, 2 Cu at 2.584, 1 Ge at 2.590, 1 Cu at 2.607, 1 Cu at 2.672", "bader_charge_e": 0.0}, {"element": "Cu", "depth_ang": 2.24, "moved_outwards_ang": -0.02, "moved_sideways_ang": 0.02, "neighbours_ang": "1 Cu at 2.511, 2 Cu at 2.560, 2 Ge at 2.563, 3 Cu at 2.584, 1 Ge at 2.590, 1 Cu at 2.599, 1 Cu at 2.653, 1 Ge at 2.662", "bader_charge_e": 0.01}], "structure": {"cell_ang": [[4.165, 0.0, 0.0], [0.0, 5.236, 0.0], [0.0, 0.0, 29.1]], "atoms_ang": ["Cu 0.000 2.618 6.402", "Ge 0.000 0.000 6.289", "Cu -2.082 1.282 7.004", "Cu -2.082 3.954 7.004", "Cu 0.000 1.292 8.534", "Cu 0.000 3.945 8.534", "Ge -2.082 2.618 9.223", "Cu -2.082 0.000 9.273", "Cu 0.000 2.618 10.769", "Ge 0.000 0.000 10.861", "Cu -2.082 1.307 11.541", "Cu -2.082 3.930 11.541", "Cu 0.000 1.316 13.037", "Cu 0.000 3.920 13.037", "Ge -2.082 2.618 13.767", "Cu -2.082 0.000 13.814", "Cu 0.000 2.618 15.304", "Ge 0.000 0.000 15.351", "Cu -2.082 1.302 16.081", "Cu -2.082 3.934 16.081", "Cu 0.000 1.312 17.577", "Cu 0.000 3.925 17.577", "Ge -2.082 2.618 18.257", "Cu -2.082 0.000 18.349", "Cu 0.000 2.618 19.844", "Ge 0.000 0.000 19.895", "Cu -2.082 1.327 20.584", "Cu -2.082 3.910 20.584", "Cu 0.000 1.336 22.114", "Cu 0.000 3.900 22.114", "Ge -2.082 2.618 22.828", "Cu -2.082 0.000 22.715"]}}, "run_times": ["r²SCAN relaxation of the crystal, in VASP (8 atoms): 715 s on 32 vCPUs (AMD EPYC).", "a search of cuts and their faces on the learned potential PET-MAD, 2 runs (32 atoms): 523 to 631 s each on 16 vCPUs (AMD EPYC).", "r²SCAN relaxation of a slab, in VASP, 4 runs (32 atoms): 1,000 to 2,969 s each on 32 vCPUs (AMD EPYC, Intel Xeon).", "r²SCAN relaxation of a slab, from a shake, in VASP (32 atoms): 2,035 s on 32 vCPUs (AMD EPYC).", "r²SCAN single point of a slab, in VASP, 5 runs (32 atoms): 326 to 958 s each on 32 vCPUs (AMD EPYC).", "r²SCAN single point of the closed cell, in VASP (32 atoms): 1,342 s on 32 vCPUs (AMD EPYC).", "r²SCAN single point of a partly opened cut, in VASP, 11 runs (32 atoms): 352 to 1,173 s each on 32 vCPUs (AMD EPYC, Intel Xeon).", "PBEsol relaxation of the crystal, in VASP (8 atoms): 198 s on 32 vCPUs (AMD EPYC).", "PBEsol single point of the closed cell, in VASP (32 atoms): 494 s on 32 vCPUs (AMD EPYC).", "PBEsol single point of a slab, in VASP, 2 runs (32 atoms): 455 to 646 s each on 32 vCPUs (AMD EPYC, Intel Xeon).", "PBEsol single point of a partly opened cut, in VASP (32 atoms): 483 s on 32 vCPUs (Intel Xeon).", "RPBE relaxation of the crystal, in VASP (8 atoms): 210 s on 32 vCPUs (AMD EPYC).", "RPBE single point of the closed cell, in VASP (32 atoms): 624 s on 32 vCPUs (AMD EPYC).", "RPBE single point of a slab, in VASP, 2 runs (32 atoms): 727 to 861 s each on 32 vCPUs (AMD EPYC).", "RPBE single point of a partly opened cut, in VASP (32 atoms): 522 s on 32 vCPUs (Intel Xeon).", "r²SCAN+rVV10 single point of the closed cell, in VASP (32 atoms): 969 s on 32 vCPUs (AMD EPYC).", "r²SCAN+rVV10 single point of a slab, in VASP, 2 runs (32 atoms): 710 to 1,272 s each on 32 vCPUs (AMD EPYC, Intel Xeon).", "r²SCAN+rVV10 single point of a partly opened cut, in VASP (32 atoms): 967 s on 32 vCPUs (Intel Xeon).", "a search of faces in a wider cell on the learned potential PET-MAD, 3 runs (64 atoms): 702 to 735 s each on 16 vCPUs (AMD EPYC).", "r²SCAN phonons and stiffness of the unstrained crystal, in VASP (32 atoms): 11,223 s on 32 vCPUs (AMD EPYC)."]}